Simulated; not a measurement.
{"formula": "Sr2NiRh3As4", "space_group": "P-4m2", "property": "relaxed structure and formation energy", "method": {"name": "r²SCAN", "program": "dft", "known_error": "On compounds other than oxides and halides in our tests, it missed measured formation enthalpies by 0.06 eV per atom and volumes by 1.6% on average. Its competing phases and elements may have used any of our builds. Put on one zero, their energies agreed within 0.13 meV per atom in nine of ten, but about one magnetic run in fifty ended in another state."}, "notes": ["A learned potential took the relaxation's first steps, and DFT finished it. No distortion of lower symmetry was looked for, except any that an order of spins or orbitals brings, so the crystal may be unstable against one.", "The hull is built from a list of measured and predicted phases of these elements, in the same method. Most of those were relaxed by a learned potential and then loosely by DFT, which in a few left the potential's cell as it was.", "In our tests the cohesive energies of 22 transition metals missed by 0.4 eV per atom on average, and a compound carries its elements' errors in proportion.", "The states at the Fermi level are averaged over about 0.1 eV.", "A label such as Rh1 counts that element's sites, in the structure's order.", "Our list of phases has no other structure of this formula, so none was compared."], "structure": {"cell": {"a": 4.369, "c": 9.74}, "sites": [["Sr", "2g", 0, 0.5, 0.2524], ["Ni", "1a", 0, 0, 0], ["Rh", "1b", 0.5, 0.5, 0], ["Rh", "2g", 0, 0.5, 0.6178], ["As", "1c", 0.5, 0.5, 0.5], ["As", "1d", 0, 0, 0.5], ["As", "2g", 0, 0.5, 0.8776]], "relaxed_in": "r²SCAN", "before_relaxation": {"source": "a calculated one from the Alexandria database", "space_group": "P-4m2", "cell": {"a": 4.366, "c": 9.997}, "sites": [["Sr", "2g", 0, 0.5, 0.2521], ["Ni", "1a", 0, 0, 0], ["Rh", "1b", 0.5, 0.5, 0], ["Rh", "2g", 0, 0.5, 0.6226], ["As", "1c", 0.5, 0.5, 0.5], ["As", "1d", 0, 0, 0.5], ["As", "2g", 0, 0.5, 0.8762]]}}, "values": {"formation_energy_eV_per_atom": -0.781, "energy_above_hull_meV_per_atom": 69, "cohesive_energy_eV_per_atom": 4.39, "band_gap_eV": 0.0, "states_at_fermi_level_per_eV_per_atom": 0.61, "unenhanced_sommerfeld_coefficient_mJ_per_K2_per_mol_of_atoms": 1.43, "density_g_per_cm3": 7.52, "volume_Å3_per_atom": 18.59, "magnetic_order": "none", "dimensions_of_bonding": 3, "is_polar": false, "nearest_neighbours_Å": {"Rh–As": 2.47, "Ni–As": 2.49, "Sr–As": 3.25}, "neighbours": {"Sr": "8 As (4 at 3.25 and 4 at 3.34 Å), 2 Ni at 3.29 Å and 6 Rh (2 at 3.29 and 4 at 3.34 Å) [1 more As at 3.65 Å]", "Ni": "4 As at 2.49 Å [NiAs₄ tetrahedron, angles 103 to 123°]", "Rh1": "4 As at 2.49 Å [RhAs₄ tetrahedron, angles 103 to 123°]", "Rh2": "5 As (4 at 2.47 and 1 at 2.53 Å) [distorted RhAs₅ square pyramid]", "As1 and As2": "4 Rh at 2.47 Å and 4 Sr at 3.25 Å", "As3": "2 Ni at 2.49 Å, 3 Rh (2 at 2.49 and 1 at 2.53 Å) and 4 Sr at 3.34 Å"}, "shortest_distances_of_other_pairs_Å": {"Ni–Rh": 3.09, "Rh–Rh": 3.85}, "lowest_mixture_of_other_formulas": [{"formula": "SrRh2As2", "space_group": "I4/mmm", "share_of_atoms": 0.75, "formation_energy_eV_per_atom": -0.89, "structure_is_from": "the Materials Project"}, {"formula": "SrNi2As2", "space_group": "I4/mmm", "share_of_atoms": 0.25, "formation_energy_eV_per_atom": -0.729, "structure_is_by_analogy": true}], "energy_above_that_mixture_meV_per_atom": 69}, "notes_on_the_results": {"notes": ["Through its 8 As, Sr shares faces with 4 Sr and 5 Rh, edges with 4 Sr, 2 Ni and 2 Rh, and corners with 4 Sr, 4 Ni and 8 Rh. Through its 4 As, Ni shares edges with 4 Sr and 4 Rh, and corners with 8 Sr, 4 Ni (Ni–As–Ni 123°) and 4 Rh. Through its 4 As, Rh1 shares edges with 4 Sr and 4 Ni, and corners with 8 Sr and 8 Rh (Rh–As–Rh 119 to 123°). Through its 5 As, Rh2 shares faces with 5 Sr, edges with 4 Rh, and corners with 4 Sr, 2 Ni and 6 Rh (Rh–As–Rh 119 to 125°).", "The formation energy is relative to fcc Sr (ferromagnetic in r²SCAN, unlike the real metal; the moments lower that metal by about 8 meV per Sr atom), ferromagnetic fcc Ni, fcc Rh and black As (not its usual form).", "No lower state came from starting with parallel or opposed spins."]}, "run_times": {"relaxation_and_ground_state": ["The learned potential PET-OMat, first guess at the structure, which DFT may not use (10 atoms): 11 s on 4 vCPUs (AMD EPYC).", "r²SCAN single point, 9 runs (10 atoms): from 14 s (64 k-points, spin-polarised) to 76 s (486 k-points) on 4 vCPUs, summing to 4.4 min.", "r²SCAN single point, 3 runs (20 atoms, spin-polarised, light settings): from 21 s (100 k-points) to 38 s (128 k-points) on 16 vCPUs (AMD EPYC), summing to 80 s.", "r²SCAN relaxation (10 atoms, 196 k-points, 4 steps): 31 s on 4 vCPUs (AMD EPYC).", "r²SCAN single point with band energies (10 atoms, 256 k-points, bands at 126 k-points): 19 s on 16 vCPUs (AMD EPYC).", "Together these used 47 vCPU-minutes."]}}